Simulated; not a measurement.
{"formula": "Y8Ge3PSe4", "space_group": "R-3m", "property": "Bader charges", "method": {"name": "r²SCAN, with Bader's analysis of the density", "program": "our DFT code", "known_error": "In our tests on over 100 crystals, our DFT code's and VASP's mean charges of an element differed by 0.01 e in the median, and by about 0.3 e at most, in perchlorates, where our DFT code's match a calculation with all the electrons."}, "notes": ["A Bader charge is not an oxidation state: in a salt it's usually smaller, and in an alloy it also counts how the atoms share the space.", "Our own script averages the atoms' charges, and gives any maximum of the density on a bond between two like atoms of a non-metal or metalloid to those atoms.", "Electrons between the atoms, as in an electride, count as an atom's unless the density has a maximum there."], "structure": {"cell": {"a": 8.215, "c": 20.287}, "sites": [["Y", "6c", 0, 0, 0.2454], ["Y", "18h", 0.1665, 0.8335, 0.5776], ["Ge", "9d", 0.5, 0, 0.5], ["P", "3b", 0, 0, 0.5], ["Se", "3a", 0, 0, 0], ["Se", "9e", 0.5, 0, 0]], "relaxed_in": "r²SCAN", "starting_structure": "a calculated one from the Alexandria database"}, "values": {"mean_charges_e": {"Y": 1.78, "Ge": -2.1, "P": -1.97, "Se": -1.49}, "mean_basin_volumes_Å3": {"Y": 16.0, "Ge": 34.1, "P": 32.0, "Se": 33.2}}, "ground_state": {"method": "r²SCAN", "program": "our DFT code", "energy_above_hull_meV_per_atom": 2, "magnetic_order": "none"}, "run_times": {"this_property": ["Our DFT code, r²SCAN single point with Bader charges (16 atoms, 8×8×8 k-mesh): 26 s on 16 vCPUs (AMD EPYC)."]}}